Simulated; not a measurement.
{"formula": "MnRuSn4", "space_group": "I4/mcm", "property": "Bader charges", "method": {"name": "r²SCAN, with Bader's analysis of the density", "program": "our DFT code", "known_error": "In our tests on over 100 crystals, our DFT code's and VASP's mean charges of an element differed by 0.01 e in the median, and by about 0.3 e at most, in perchlorates, where our DFT code's match a calculation with all the electrons."}, "notes": ["A Bader charge is not an oxidation state: in a salt it's usually smaller, and in an alloy it also counts how the atoms share the space.", "Our own script averages the atoms' charges, and gives any maximum of the density on a bond between two like atoms of a non-metal or metalloid to those atoms.", "Electrons between the atoms, as in an electride, count as an atom's unless the density has a maximum there.", "The values leave out spin–orbit coupling.", "The remaining notes are on the crystal's structure and ground state.", "r²SCAN can give a metal moments that are too large, or that the real one lacks, and can choose the wrong order."], "values": {"mean_charges_e": {"Mn": 0.59, "Ru": -0.87, "Sn": 0.07}, "mean_basin_volumes_Å3": {"Mn": 14.0, "Ru": 19.5, "Sn": 22.8}}, "structure": {"cell": {"a": 6.666, "c": 11.219}, "sites": [["Mn", "4c", 0, 0, 0], ["Ru", "4a", 0, 0, 0.25], ["Sn", "16l", 0.1565, 0.6565, 0.1361]], "relaxed_in": "r²SCAN", "starting_structure": "a calculated one from the Alexandria database"}, "ground_state": {"method": "r²SCAN", "program": "our DFT code", "energy_above_hull_meV_per_atom": 0, "magnetic_order": "antiferromagnetic"}, "run_times": {"this_property": ["Our DFT code, r²SCAN single point with Bader charges (12 atoms, 432 k-points, spin-polarised): 60 s on 16 vCPUs (Intel Xeon)."]}}